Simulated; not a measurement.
{"formula": "TiFe4Al3", "space_group": "P4/mmm", "property": "magnetocrystalline anisotropy and orbital moments", "method": {"name": "r²SCAN with spin–orbit coupling, in the projected form, by second variation, summed by tetrahedra", "program": "dft", "known_error": "On 20 ferromagnetic metals in our tests, given their measured structures and orders, it had the measured easy direction for 16 and the anisotropy constant within a factor of two for 10, but another order can reverse its sign. r²SCAN has no unique form for spins that can tilt. On 60 random magnets with small cells, in the DFT code but with smearing, older PAW data and coarser k-meshes, the spin–orbit part in its multicollinear form, which we trust less, differed from the projected form's by a median of 21%, and had the other sign for 6. In the projected form, second variation came within 10% of self-consistent runs for 56 of the 58 of those that had both."}, "notes": ["These values belong to the calculated collinear order, which may well not be the real one, and another order would have others.", "The anisotropy is for 0 K, and includes the dipolar energy. We haven't tested the orbital moments against measurements.", "The remaining notes are on the crystal's structure and ground state.", "r²SCAN puts the magnetic metals Cr, Fe and Co too low in energy beside many of their compounds, so one that has been made can seem unstable, most of all where that element is among its competing phases.", "r²SCAN can give a metal moments that are too large, or that the real one lacks, and can choose the wrong order."], "caution": "The crystal's structure or ground state is in some doubt; see the notes after the results.", "values": {"anisotropy_constant_MJ_per_m3": 0.95, "anisotropy_energy_meV_per_magnetic_atom": 0.29, "easy_axis": "a", "hard_axis": "b", "direction_is_clear_of_the_k_point_error": true, "orbital_moments_μB": {"spins along a": {"Fe1": 0.012, "Fe2": 0.065}, "spins along c": {"Fe1": 0.007, "Fe2": 0.044}}}, "structure": {"cell": {"a": 2.972, "c": 11.157}, "sites": [["Ti", "1a", 0, 0, 0], ["Fe", "2h", 0.5, 0.5, 0.13], ["Fe", "2h", 0.5, 0.5, 0.3832], ["Al", "1b", 0, 0, 0.5], ["Al", "2g", 0, 0, 0.2498]], "relaxed_in": "r²SCAN", "starting_structure": "a calculated one from the Alexandria database"}, "ground_state": {"method": "r²SCAN", "program": "dft", "energy_above_hull_meV_per_atom": 93, "magnetic_order": "antiferromagnetic"}, "notes_on_the_results": {"notes": ["In the calculated order, spins are parallel out to 2.61 Å, and opposed in half of the Fe2–Fe2 pairs at 2.97 Å and in half at 3.95 Å. That leaves out the Fe atoms with smaller moments. An element's sites are numbered as they come in the structure. The real crystal's pattern can be another.", "Spin–orbit coupling is added to the collinear state by second variation. In r²SCAN the spin moments within atomic spheres are Fe1 ±0.51, Fe2 ±2.16 μB. The magnetic atoms are taken to be those of Fe2.", "The easiest direction is a. Spins along c cost 0.293 meV per magnetic atom more, and along b, the hardest, 0.350. The barrier between the first two is K = 0.95 MJ/m³, to within about 0.01 from the k-points and how they are summed. The order has less symmetry than the crystal, and this is for the domain whose spins are reversed by the shortest step along b and kept by that along a.", "In meV per magnetic atom, the energy along c less that along a is made of +0.280 from spin–orbit coupling in second variation with smearing, +0.004 from removing the smearing and +0.009 from the dipolar fields between the atoms (without a sample's shape). Half the change in each element's spin–orbit energy is Ti −0.001, Fe +0.282, Al −0.003. That splits what two elements cause together equally between them, and would add up to the first part if second order were exact.", "Orbital moments are means over a site's atoms, projected on orthogonalised (Löwdin) atomic orbitals, in second variation, and positive where parallel to the atom's spin.", "The dipolar part is summed over the spin density of the run without spin–orbit coupling. It leaves out each atom's field on itself, taking an atom to be all the points that lie nearest to it. With touching spheres as the atoms, it would be +0.007 meV per magnetic atom, in place of +0.009.", "In its projected form, r²SCAN sees the spin density only along the direction that is being tested, so a tilt of the spins away from that direction has no exchange field.", "The finest k-mesh has 1,600 points. The directions' energies are summed on it by tetrahedra, which have no smearing but converge more slowly with the k-mesh. The density, the spin and orbital moments and the elements' shares have a Gaussian smearing of 0.1 eV. The PAW data and the cutoff, of 561 eV, are the defaults of the DFT code.", "The remaining notes are on the crystal's structure and ground state.", "In its magnetic order, a distortion strains the crystal by up to 0.2%, which is averaged out in the structure that is given."]}, "run_times": {"this_property": ["r²SCAN single point (16 atoms, 200 k-points, spin-polarised): 27 s on 8 vCPUs (Intel Xeon).", "NumPy and SciPy, dipolar sum over the spin density: 6 s on 8 vCPUs (Intel Xeon).", "r²SCAN single point with force-theorem magnetic anisotropy, continued from the converged state (16 atoms, 200 k-points, 1,600-point k-mesh for the non-self-consistent bands, spin-polarised): 3.8 min on 8 vCPUs (Intel Xeon).", "Together these used 35 vCPU-minutes."]}}